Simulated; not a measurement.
{"formula": "La3GaSb", "space_group": "P2_1/m", "property": "magnetic ground state among collinear orders", "method": {"name": "r²SCAN+rVV10", "program": "dft", "known_error": "On metals with no moment on V to Ni or in an f shell in our tests, it told rightly whether a magnet has a net moment or is an antiferromagnet in 4 of 7, gave moments to 7 of 18 that have no magnetic order, and made weak magnets' moments several times too large. Its competing phases and elements may have used any of our builds. Put on one zero, their energies agreed within 0.13 meV per atom in nine of ten, but about one magnetic run in fifty ended in another state."}, "notes": ["The moments are spins alone, and a site's is that within a sphere whose radius is about 0.4 of its atom's shortest bond.", "A label such as La1 counts that element's sites, in the structure's order.", "The values with spin–orbit coupling rest on a further run, with no atom moved and the spins started along c. All the others leave it out.", "The polarisation is averaged over about 0.1 eV.", "r²SCAN+rVV10 can give a metal moments that are too large, or that the real one lacks, and can choose the wrong order."], "caution": "Some of these results are doubtful; see the notes after them.", "values": {"magnetic_order": "ferromagnetic", "kind_of_order_is_decided_in_this_method": true, "net_moment_μB_per_formula_unit": 1.53, "magnetisation_T": 0.11, "site_moments_μB": {"La1": 0.1, "La2": 0.29, "La3": 0.19}, "spin_polarisation_at_fermi_level_percent": 23, "with_spin_orbit": {"sizes_of_spin_moments_μB": {"La": {"from": 0.1, "to": 0.29}}, "net_spin_moment_μB_per_formula_unit": 1.52}, "without_it_on_the_same_k_points": {"sizes_of_spin_moments_μB": {"La": {"from": 0.1, "to": 0.29}}, "net_spin_moment_μB_per_formula_unit": 1.52}, "list_of_orders": [{"order": "parallel spins", "energy_meV_per_magnetic_atom": 0}, {"order": "spins opposed in none of the La2–La2 pairs at 3.99 Å, all at 5.84 Å and all of the La3–La3 pairs at 5.92 Å", "energy_meV_per_magnetic_atom": 8.8}, {"order": "spins opposed in all of the La2–La2 pairs at 3.99 Å, all at 5.84 Å and none of the La3–La3 pairs at 5.92 Å", "energy_meV_per_magnetic_atom": 12.3}]}, "structure": {"cell": {"a": 8.528, "b": 4.297, "c": 8.992, "beta": 104.55}, "sites": [["La", "2e", 0.1044, 0.25, 0.239], ["La", "2e", 0.297, 0.25, 0.9414], ["La", "2e", 0.6656, 0.25, 0.4138], ["Ga", "2e", 0.0542, 0.25, 0.5868], ["Sb", "2e", 0.6033, 0.25, 0.7716]], "relaxed_in": "r²SCAN+rVV10", "starting_structure": "a calculated one from the Alexandria database"}, "ground_state": {"method": "r²SCAN+rVV10", "program": "dft", "energy_above_hull_meV_per_atom": 25}, "notes_on_the_results": {"notes": ["By their coarse meshes of k-points, the list's energies can be several meV off.", "This is the lowest state found from 26 collinear starts. The list's distances and energies, per magnetic atom, are from rougher runs with fewer k-points, on the structure relaxed from parallel spins. With the two compared states relaxed and with the full k-points, the best other state lies 6.4 meV per magnetic atom higher. The list leaves out further states, from +14.7 up. The atoms that count as magnetic here are 2/3 of the La."]}}